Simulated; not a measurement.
{"formula": "YSi2", "space_group": "P6/mmm", "property": "dilute substitutional solute", "of": {"solute": "Zn"}, "method": {"name": "r²SCAN supercell, relaxed in a fixed cell and corrected for its strain", "program": "dft", "known_error": "In pure non-magnetic metals, plain r²SCAN missed 22 measured heats of solution by 0.13 eV on average and up to 0.5, 32 changes of volume by 0.6 Å³ and up to 3.8, with transition metals' the worst, and 18 bindings with a vacancy by 0.07 eV and up to 0.2, and all three heats at saturation were 0.3 to 0.7 eV too high; no compound was checked."}, "notes": ["One atom of Zn took the place of one of Si or Y in a supercell of 48 atoms that repeats every 10.7 Å, and the atoms were relaxed in the fixed cell. Each of two unlike sites was calculated.", "No site between the atoms was calculated. Each relaxation kept its starting symmetry, so a lower form with less would have been missed. Zero-point motion and the entropy of vibrations are left out.", "Only the kinds of vacancy beside the solute were calculated, and the host's commonest may be another.", "The remaining notes are on the crystal's structure and ground state.", "A real form can lie above another if it is made at high pressure or temperature. DFT can also misrank two forms, as r²SCAN puts rutile above anatase, and hcp Co above bcc."], "structure": {"cell": {"a": 4.066, "c": 4.002}, "sites": [["Y", "1a", 0, 0, 0], ["Si", "2d", "1/3", "2/3", 0.5]], "relaxed_in": "r²SCAN", "starting_structure": "a calculated one from the Materials Project"}, "values": {"replaces": "Si", "heat_of_solution_from_its_element_eV": -0.82, "chemical_potential_of_the_replaced_atom_for_that_heat_from_its_element_eV": 0.0, "heat_of_solution_at_saturation_eV": -0.39, "change_of_volume_Å3_per_solute_atom": 0.2, "strongest_binding_with_a_neighbouring_vacancy_eV": -0.57, "that_vacancy_is_of": "Si"}, "ground_state": {"method": "r²SCAN", "program": "dft", "energy_above_hull_meV_per_atom": 96, "magnetic_order": "none"}, "notes_on_the_results": {"notes": ["Its heat of solution on Si is −0.82 eV, counted from hcp Zn (space group P6_3/mmc), so dissolving it gives off heat. That is for the growth of the host that favours the solute most, with a chemical potential, counted from the element at 0 K, of 0.00 eV for Si, in equilibrium with solid Y₃Si₅ from our own calculations. It would be 1.96 eV on Y, in the growth that favours each. At saturation the heat on Si is −0.39 eV, with chemical potentials, counted from the elements at 0 K, of −0.43 eV for Zn and 0.00 eV for Si, in equilibrium with solid Y₂ZnSi₃ from Alexandria. That heat depends on how stable solid Y₂ZnSi₃ really is, for which only a predicted structure was used. With little or no cost even then, it may dissolve far beyond the dilute limit, or form a compound that isn't listed. The host lies 96 meV per atom above its competing phases, which set the chemical potentials. Its own atoms' are on average that much higher, and one element's may be several times that, which would shift the heats.", "Relaxing moves the nearest atoms: 3 Si by under 0.01 Å on average. By the cell's stress and the host's bulk modulus, each atom of Zn would hardly change the crystal's volume, by 0.2 Å³. No moment was put on the solute.", "Its binding energy with a vacancy of Si at 2.35 Å is −0.57 eV, so they repel. There the Zn, which is on Si, moves 0.26 Å towards the empty site. That is counted from the solute and the vacancy in cells of their own, with every cell corrected for its strain.", "The remaining notes are on the crystal's structure and ground state.", "Another structure of this formula, one from the Materials Project in space group I4_1/amd, lies 17 meV per atom below the crystal."]}, "run_times": {"this_property": ["Choice of a supercell: 3 s on 16 vCPUs (AMD EPYC).", "r²SCAN single point, 3 runs (3 atoms, 3,072 k-points): 8 to 15 s each on 4 vCPUs (AMD EPYC), summing to 38 s.", "r²SCAN single point, 6 runs (192 k-points): from 46 s to 2.1 min (both of those: 48 atoms) on 16 vCPUs (AMD EPYC), summing to 9.2 min.", "r²SCAN relaxation in a fixed cell, 8 runs (16 k-points): from 16 s (48 atoms, 4 steps) to 29 s (47 atoms, 6 steps) on 16 vCPUs (AMD EPYC), summing to 2.9 min.", "Together these used 3.3 vCPU-hours.", "Its runs, timed or not, include those on the perfect crystal, but not any shared ones behind its elements' energies and its competing phases."]}}